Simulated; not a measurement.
{"formula": "PtGaCrO6", "space_group": "P4_2nm", "property": "surface energy and work function", "of": {"face": "(0 0 1)", "terminations": ["GaO2, with PtO2 at 1.57 Å beneath it as cut", "CrO2, with PtO2 at 1.49 Å beneath it as cut"]}, "method": {"name": "r²SCAN on a slab", "program": "dft", "known_error": "In our r²SCAN tests on four faces of Fe and Ni, work functions were 0.25 to 1.0 eV too low, and Fe's mean surface energy matched measurement; other magnets' are untested."}, "notes": ["The slab was started in the crystal's magnetic order, and no other was tried at the face.", "The surface stress is rough: in our test on one face of a metal, it went from 0.8 to 1.9 N/m with the mesh and the thickness.", "The moments are sizes, for each element's outermost atoms, however deep those lie. Each is within a sphere whose radius is about 0.4 of its atom's shortest bond, so a change in that bond at the face changes the value by that alone.", "The cut breaks 10.0 Cr–O (1.89 Å) and 10.0 Ga–O (1.96 Å) bonds per nm², for the two new faces together.", "The slab's two sides differ, so its energy and stress are their means, and any pair of numbers is in the order of the terminations.", "The slab is bare and stoichiometric. A learned potential (PET-OMat) chose its cut and starting positions, from which r²SCAN relaxed it, with its middle held. A reconstruction may have been missed, and no other thickness was tried.", "The values leave out spin–orbit coupling.", "The remaining notes are on the crystal's structure and ground state.", "Without a U, r²SCAN can turn an insulating oxide or halide with moments into a metal.", "r²SCAN can give a metal moments that are too large, or that the real one lacks, and can choose the wrong order."], "values": {"mean_surface_energy_J_per_m2": 1.79, "work_function_eV": [6.61, 6.1], "mean_tensile_surface_stress_averaged_over_directions_N_per_m": 1.5, "outer_atoms_move_out_from_slab_middle_A": [{"O": 0.02, "Ga": -0.2}, {"Cr": -0.29, "O": 0.21}], "moment_within_spheres_of_topmost_atoms_μB": [{"Cr": 1.49}, {"Cr": 0.85}], "their_moment_within_spheres_in_the_crystal_μB": [{"Cr": 1.52}, {"Cr": 1.52}]}, "structure": {"cell": {"a": 4.47, "c": 9.033}, "sites": [["Pt", "2a", 0, 0, 0], ["Ga", "2a", 0, 0, 0.3331], ["Cr", "2a", 0, 0, 0.6648], ["O", "4c", 0.1914, 0.1914, 0.8257], ["O", "4c", 0.1909, 0.1909, 0.5034], ["O", "4c", 0.2016, 0.2016, 0.1682]], "relaxed_in": "r²SCAN", "starting_structure": "a calculated one from the Alexandria database", "slab": {"atoms": 36, "thickness_A": 18.1, "surface_cell": {"a": 4.47, "b": 4.47, "gamma": 90.0}}}, "ground_state": {"method": "r²SCAN", "program": "dft", "energy_above_hull_meV_per_atom": 37, "magnetic_order": "ferromagnetic"}, "notes_on_the_results": {"notes": ["The remaining notes are on the crystal's structure and ground state.", "Spin–orbit coupling takes the ground state's density of states at the Fermi level from 0.08 to 0.10 per eV per atom."]}, "run_times": {"this_property": ["The learned potential PET-OMat, first guess at the structure, which DFT may not use (18 atoms): 9 s on 4 vCPUs (AMD EPYC).", "The learned potential PET-OMat, screening and relaxations of candidate slabs, 4 runs: from 72 s (at most 96 atoms, 1 face) to 4.7 min (at most 96 atoms, 10 faces) on 16 vCPUs (AMD EPYC), summing to 11 min.", "r²SCAN relaxation in a fixed cell, 3 runs (spin-polarised, cell with vacuum): from 1.8 min (36 atoms, 81 k-points, 7 steps) to 4.6 min (54 atoms, 36 k-points, 13 steps) on 16 vCPUs (AMD EPYC), summing to 9.4 min.", "r²SCAN single point, 6 runs (spin-polarised): from 38 s (18 atoms, 1,352 k-points) to 4.3 min (54 atoms, 78 k-points, cell with vacuum) on 16 vCPUs, summing to 13 min.", "Together these used 9.0 vCPU-hours.", "These runs were for 3 cuts of its faces together."]}}